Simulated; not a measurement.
{"formula": "CuCoPdS4", "space_group": "Imma", "property": "optical response and colour of a metal", "method": {"name": "r²SCAN", "program": "dft", "known_error": "In our tests on 21 metals, its reflectance near 633 nm missed the measured one by 4 percentage points in the median, but by 19 to 28 in copper, TiN and AuAl₂, and in an earlier test by 38 in VN."}, "notes": ["The spectrum is that of independent particles, without local fields or spin–orbit coupling. The free electrons' damping isn't calculated, but taken as 0.1 eV. The transitions between bands are smeared by 0.1 eV, and their lifetimes, which would smooth peaks and dips, are left out.", "A reflectance is a flat surface's at normal incidence, and the colour is that of its mirror reflection in daylight. They and ε are means over polarisations. The film is free-standing and has that mean ε, and the sunlight is AM1.5G. The sphere is far smaller than the wavelength, and a value for a range is a mean over photon energy.", "The remaining notes are on the crystal's structure and ground state.", "r²SCAN puts Cu's and Ag's filled d levels too high, so such a compound's gap is typically 0.6 to 1.1 eV too narrow, and can close."], "caution": "Some of these results are doubtful; see the notes after them.", "values": {"unscreened_plasma_energy_of_free_electrons_eV": null, "polarisation_of_plasmon_and_onset": "none, as they are those of the mean ε", "lowest_plasmon_eV": null, "interband_onset_eV": 0.51, "reflectance_percent": {"450 nm": 46, "550 nm": 50, "633 nm": 48, "650 nm": 48}, "permittivity_at_633_nm": {"ε1": 8.8, "ε2": 18}, "interband_ε2": {"0.5 eV": 0.9, "0.75 eV": 8.2, "1 eV": 13, "1.25 eV": 16, "1.5 eV": 22, "2 eV": 18, "3 eV": 13, "5 eV": 5.0}, "colour_CIELAB": {"L*": 76, "a*": -3, "b*": 3, "C*": 4}, "sunlight_absorbed_by_an_opaque_piece_percent": 51, "daylight_through_a_10_nm_film_percent": 23, "width_of_hyperbolic_range_eV": 0.0, "absorption_of_a_small_sphere_in_water_um2_per_um3": {"400 to 700 nm": 14, "700 to 1350 nm": 3.0}, "mean_interband_ε2_from_800_to_2500_nm": 13}, "structure": {"cell": {"a": 6.787, "b": 6.916, "c": 9.705}, "sites": [["Cu", "4e", 0, 0.25, 0.6287], ["Pd", "4a", 0, 0, 0], ["Co", "4c", 0.25, 0.25, 0.25], ["S", "8h", 0, 0.0299, 0.2454], ["S", "8i", 0.2388, 0.25, 0.0175]], "relaxed_in": "r²SCAN", "starting_structure": "a guess, made by putting other elements into a known structure and scaling its cell"}, "ground_state": {"method": "r²SCAN", "program": "dft", "energy_above_hull_meV_per_atom": 0, "magnetic_order": "none"}, "notes_on_the_results": {"notes": ["In this method it is a semimetal, whose few free carriers depend on how the Fermi level is smeared. Their plasma energy comes out about 0.2 eV, which is too rough to count as a value, and the plasmon gets none either.", "Up to 8 eV, the mean ε₂ of the transitions between bands has local peaks of 22 at 1.6 eV and 5.1 at 4.9 eV. It first reaches 1 at 0.51 eV.", "At 633 nm, depending on the polarisation, it reflects 49% along a, 47% along b and 47% along c, a contrast of 3 points by the unrounded values.", "Between 0.5 and 5 eV, a small sphere of it in water absorbs with its most prominent peak at 4.14 eV, where its cross-section for each volume is 71 μm² per μm³ and ε is −1.2 + 4.7i for the polarisation that absorbs most. The sphere's plasmon needs ε₁ near −3.5 and a small ε₂.", "From 2.48 eV to 3.26 eV, ε₁ is negative for one polarisation and positive for another, and that is the widest of several such stretches. But to count as hyperbolic it has to be larger in size than ε₂ in both, and no such range is 0.05 eV wide. Within that stretch it comes nearest at 3.01 eV, where ε is 0.38 + 12i along a, 4.0 + 13i along b and −4.0 + 13i along c."]}, "run_times": {"this_property": ["r²SCAN single point with independent-particle optics (14 atoms, 300 k-points, 150-point k-mesh for the optics, 168 bands, k·p interpolation between the k-points): 2.0 min on 4 vCPUs (AMD EPYC)."]}}